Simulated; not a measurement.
{"formula": "UOF4", "space_group": "R3m", "property": "surface energy and band edges", "of": {"face": "(4 1 -5 0)", "terminations": ["F (out of OF), with O (out of OF2) at 0.11 Å, F (out of UF) at 0.50 Å, 2 F at 0.67 Å, UF at 1.42 Å, U at 1.60 Å, half a plane of F at 2.23 Å and OF at 2.50 Å beneath it as cut", "half a plane of F, with O at 1.20 Å, F at 1.33 Å, U (out of UF) at 1.64 Å, 2 F at 1.89 Å, 2 F (out of OF2) at 2.11 Å, O (out of OF) at 2.24 Å and 2 F at 2.51 Å beneath it as cut"]}, "method": {"name": "r²SCAN on a slab", "program": "dft"}, "notes": ["The cut isn't flat, but goes round some atoms.", "The cut breaks 5.2 U–F (2.29 Å) bonds per nm², for the two new faces together.", "The slab's two sides differ, so its energy and stress are their means, and any pair of numbers is in the order of the terminations.", "The slab is bare and stoichiometric. A learned potential (PET-OMat) chose its cut and starting positions, from which r²SCAN relaxed it, with its middle held.", "The values leave out spin–orbit coupling.", "The remaining notes are on the crystal's structure and ground state.", "Where empty 5f levels set the gap, that in r²SCAN can be far narrower than a hybrid functional's, and we haven't tested it against measurement.", "With spin–orbit coupling a gap in r²SCAN is usually too narrow, so it needn't be nearer the real one than the gap without."], "caution": "Some of these results are doubtful; see the notes after them.", "structure": {"cell": {"a": 13.348, "c": 5.68}, "sites": [["U", "9b", 0.1379, 0.8621, 0], ["O", "9b", 0.196, 0.804, 0.2012], ["F", "9b", 0.0748, 0.9252, 0.7718], ["F", "9b", 0.0774, 0.9226, 0.261], ["F", "18c", 0.0912, 0.3801, 0.7485]], "relaxed_in": "r²SCAN", "starting_structure": "a measured one from the Crystallography Open Database", "slab": {"atoms": 126, "thickness_A": 17.7, "surface_cell": {"a": 5.68, "b": 20.48, "gamma": 84.7}}}, "values": {"mean_surface_energy_J_per_m2": null, "ionisation_energy_eV": null, "electron_affinity_eV": null}, "ground_state": {"method": "r²SCAN", "program": "dft", "energy_above_hull_meV_per_atom": 27, "magnetic_order": "none"}, "notes_on_the_results": {"notes": ["More than 3.5 Å below the face, neighbouring atoms move 0.7 Å against each other as the slab relaxes, so it may no longer be a piece of this crystal. So its figures are unreliable, and none is given as a value."], "on_the_method": {"known_error": "None applies, since it gives no value."}}, "run_times": {"this_property": ["The learned potential PET-OMat, first guess at the structure, which DFT may not use (18 atoms): 13 s on 4 vCPUs (AMD EPYC).", "The learned potential PET-OMat, screening and relaxations of candidate slabs, 4 runs (at most 128 atoms): from 3.8 min (1 face) to 10 min (12 faces) on 16 vCPUs (AMD EPYC), summing to 24 min.", "r²SCAN single point, 13 runs: from 16 s (36 atoms, 6 k-points, cell with vacuum) to 4.3 min (90 atoms, 49 k-points, cell with vacuum) on 16 vCPUs, summing to 14 min.", "r²SCAN single point, 5 runs: from 15 s (18 atoms, 54 k-points) to 44 s (54 atoms, 3 k-points, cell with vacuum) on 4 vCPUs (AMD EPYC), summing to 2.3 min.", "r²SCAN relaxation in a fixed cell, 6 runs (cell with vacuum): from 40 s (36 atoms, 9 k-points, 7 steps) to 3.5 min (126 atoms, 3 k-points, 10 steps) on 16 vCPUs (AMD EPYC), summing to 12 min.", "r²SCAN single point with band energies, 3 runs (cell with vacuum): from 71 s (54 atoms, 12 k-points, bands at 29 k-points) to 3.4 min (126 atoms, 4 k-points, bands at 14 k-points) on 16 vCPUs (AMD EPYC), summing to 6.5 min.", "r²SCAN single point with band energies, 2 runs (18 atoms, bands at 1 k-point): 12 s (28 k-points) and 15 s (36 k-points) on 4 vCPUs (AMD EPYC).", "HSE06 single point with band energies (18 atoms, 36 k-points, bands at 2 k-points): 85 s on 16 vCPUs (AMD EPYC).", "HSE06 single point, 2 runs (cell with vacuum): 11 min (36 atoms, 6 k-points) and 19 min (54 atoms, 3 k-points) on 16 vCPUs (AMD EPYC).", "Together these used 23 vCPU-hours.", "These runs were for 4 cuts of its faces together."]}}